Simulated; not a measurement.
{"material": "amorphous SiO₂/largely crystalline HfO₂ with an oxide layer of 50% Ge and 50% Sr", "family": "dipole layers between amorphous silica and largely crystalline hafnia", "design": {"dopant": "Ge", "codopant": "Sr", "share": 50}, "added_cations_1e14_per_cm2": {"Ge": 3.63, "Sr": 3.63}, "method": "Learned potentials made this structure. NEP89 quenched the two films, and PET-MAD relaxed them, and then, with every mass set to 25 u, melted the middle of the stack at 5000 K, held it at 3200 K for 4.5 ps, cooled it to 1400 K in 9 ps and then to 100 K, and relaxed it. r²SCAN at 500 eV (PAW, Γ point, dipole correction) then relaxed it for up to 12 steps, towards 0.12 eV/Å. Atoms tagged 0 stayed where the potentials put them, and those tagged 2 moved as one body. The undoped stacks' and crystalline oxides' values were calculated beforehand in the DFT code, with the same PAW files. A threshold shift is the vacuum step of a blank, which is the same stack with a layer of HfO₂, less this stack's.", "check_against_measurements": "This method missed its check: for six elements, differences between mean shifts were 0.32 V off, where 0.25 was allowed and predicting no change gives 0.44. That supports a large change's direction, and not its size. The other quantities are unchecked. No measured shift was compared for Ge. Measured with Sr alone, in other stacks: the most negative of five caps of unknown dose (Kirsch et al., Applied Physics Letters, 2008), whose shifts were 0.25 to 0.6 V in size (Sivasubramani et al., VLSI Symposium 2007).", "limits": "There is no silicon channel, gate metal or fixed charge, and the layer was put at the interface by hand. The potentials have no explicit long-range electrostatics. PET-MAD's energies favour large dipoles more than r²SCAN's do, so it probably exaggerates differences between layers. The slab's free faces can set its gap. The melt's height is fixed by an assumed volume for each oxide, which the added thickness mostly repeats.", "note": "This is one small glass. Its step scatters from glass to glass by 0.6 to 1.2 V, depending on the layer, so only the mean of many is a prediction. A state's shares are as the DFT code divides it among the atoms, and another division would give other shares.", "zero_of_the_shifts": "The blank only adds HfO₂ to HfO₂, which should shift nothing, yet its vacuum step lies 0.26 ± 0.05 V from that of the stack with no layer, for an unknown cause. So the zero of these shifts is unsure by about that much, and those from the blank were mostly more negative than the measured ones.", "threshold_shift_of_all_cells_V": {"mean": -0.64, "standard_error": 0.074, "cells": 128, "mean_from_the_stack_with_no_layer": -0.375}, "r2SCAN": {"vacuum_step_hafnia_less_silica_eV": -0.504, "slab_gap_eV": 3.591, "highest_filled_state_shares": {"O": 0.93, "Si": 0.0, "Hf": 0.07, "Ge": 0.0, "Sr": 0.0}, "lowest_empty_state_shares": {"O": 0.63, "Si": 0.07, "Hf": 0.05, "Ge": 0.19, "Sr": 0.06}, "threshold_shift_V": -1.198, "largest_force_left_eV_per_angstrom": 2.077, "dopants": {"Ge": {"effective_coordination_number": 4.34, "oxygen_bond_angstrom": 1.787, "share_of_its_oxygens_on_Si": 0.5, "share_of_its_oxygens_on_Hf": 0.38}, "Sr": {"effective_coordination_number": 5.0, "oxygen_bond_angstrom": 2.515, "share_of_its_oxygens_on_Si": 0.38, "share_of_its_oxygens_on_Hf": 0.56}}, "Si_O_Si_bridges": 43, "oxygens_on_one_Si": 10, "O_O_bonds": 0}, "structure_from_the_learned_potentials": {"cell_angstrom": [10.5, 10.5, 29.0], "elements": "O O O O O Si Si Si Si O Si Si O O O O O O O O Si Si O O Si Si O O O O Si O O Si Si O O Si O O Si Si Si Si O Si O O O O O O Si Si O O O Si O O O O O Si O O O O O Si O O Hf O Hf Hf Hf Hf O O O O O O O O O O O Hf O O O O O O O O O O O O O O Hf Hf Hf O O O O O Hf Hf Hf O O O O O Hf Hf Hf Hf Hf Hf O Hf O Hf Hf O O O O O Hf Hf O O Hf O O O O O Ge O Ge O O Ge O Sr O Ge O O Sr O O Sr Sr O", "tags": "01101001111001001110010101100011110000111111101110000111000000000011100122111121112121122122212112121221121221212121121212212222112211112122211211111111111111111111", "positions_angstrom": [[1.5, 6.109, 8.536], [8.644, 1.469, 11.917], [0.728, 8.566, 12.654], [9.453, 1.032, 5.209], [1.877, 6.155, 11.816], [4.208, 8.184, 6.214], [9.647, 2.476, 6.004], [8.421, 5.101, 13.502], [1.335, 7.671, 11.388], [4.963, 9.995, 11.101], [7.95, 4.829, 9.394], [3.072, 6.487, 8.403], [7.533, 4.379, 7.906], [9.119, 3.709, 12.922], [8.498, 3.562, 5.591], [2.8, 2.696, 7.528], [2.104, 1.573, 9.759], [0.111, 3.035, 10.757], [5.899, 7.556, 11.576], [9.347, 2.106, 7.567], [7.524, 4.675, 6.319], [9.176, 2.969, 11.497], [7.769, 8.031, 7.648], [2.594, 4.079, 10.47], [6.704, 9.218, 7.678], [0.028, 6.673, 8.855], [7.11, 5.483, 12.614], [3.265, 4.152, 5.444], [8.193, 6.123, 5.935], [9.105, 8.671, 5.408], [1.698, 2.76, 10.796], [4.59, 5.272, 11.841], [9.158, 0.432, 9.7], [3.178, 5.467, 11.052], [9.963, 10.041, 5.721], [0.976, 9.902, 5.201], [5.645, 8.907, 6.493], [2.952, 1.328, 8.393], [7.554, 9.543, 11.334], [1.937, 2.349, 12.347], [6.056, 5.937, 11.504], [6.11, 8.907, 10.76], [7.973, 0.534, 10.791], [2.112, 7.949, 15.746], [9.352, 5.67, 9.347], [2.338, 2.895, 5.972], [6.652, 1.204, 10.13], [3.622, 6.52, 9.905], [6.685, 5.634, 10.035], [3.351, 7.867, 7.568], [0.69, 3.065, 5.84], [9.98, 10.101, 7.343], [4.397, 5.188, 6.082], [5.064, 0.877, 10.238], [6.069, 8.905, 9.153], [0.671, 7.129, 15.836], [5.934, 4.643, 5.879], [2.359, 10.478, 5.816], [3.961, 5.355, 7.651], [3.424, 9.337, 5.394], [2.252, 0.192, 7.449], [2.692, 1.472, 5.222], [4.458, 0.77, 8.657], [8.807, 7.499, 6.541], [10.143, 7.243, 7.404], [4.354, 6.725, 5.468], [0.31, 7.671, 10.14], [8.165, 3.576, 10.394], [4.388, 1.942, 11.257], [9.003, 0.622, 8.124], [7.481, 0.161, 7.695], [3.151, 0.113, 13.429], [4.001, 5.052, 23.37], [5.151, 3.301, 23.795], [8.163, 8.54, 19.711], [10.395, 6.939, 17.797], [8.278, 5.246, 19.689], [7.259, 8.913, 16.371], [10.401, 3.311, 23.799], [8.202, 10.185, 15.252], [2.508, 3.469, 17.938], [1.413, 3.184, 20.17], [2.709, 3.309, 23.745], [7.862, 4.624, 14.961], [5.472, 5.052, 21.981], [6.838, 1.608, 18.196], [4.387, 5.382, 18.561], [5.471, 8.554, 21.978], [10.398, 10.31, 23.794], [2.682, 8.65, 19.724], [7.956, 10.308, 23.744], [7.998, 8.558, 21.787], [5.472, 1.556, 21.976], [8.542, 5.859, 17.618], [2.706, 10.306, 23.741], [9.31, 10.297, 19.872], [4.398, 1.647, 18.075], [2.75, 1.561, 21.786], [10.457, 3.394, 16.087], [2.749, 8.56, 21.782], [4.067, 2.52, 14.238], [5.148, 10.304, 23.791], [5.146, 6.802, 23.793], [6.524, 4.28, 17.122], [5.454, 3.354, 18.557], [1.337, 10.311, 22.268], [2.856, 1.692, 19.547], [8.0, 5.057, 21.789], [10.397, 6.807, 23.795], [6.949, 6.751, 20.143], [7.955, 6.811, 23.744], [6.801, 10.394, 20.189], [6.59, 3.305, 22.269], [8.267, 1.639, 19.591], [1.34, 3.311, 22.27], [9.226, 8.757, 17.688], [1.205, 8.42, 18.346], [8.001, 1.56, 21.788], [4.276, 8.27, 18.535], [7.958, 3.308, 23.746], [2.572, 4.823, 19.538], [3.999, 8.554, 23.367], [9.249, 8.557, 23.372], [5.506, 10.374, 18.544], [6.586, 6.804, 22.27], [9.252, 5.057, 23.373], [2.705, 6.809, 23.737], [4.004, 1.554, 23.37], [2.08, 6.759, 20.162], [0.473, 3.127, 17.938], [6.588, 10.306, 22.269], [0.221, 8.56, 21.982], [6.818, 8.793, 18.319], [0.781, 5.235, 18.329], [7.885, 7.247, 15.38], [6.841, 3.482, 20.052], [9.253, 1.56, 23.373], [0.177, 10.237, 18.395], [0.222, 1.563, 21.982], [2.75, 5.054, 21.784], [1.335, 6.808, 22.266], [9.505, 6.913, 19.74], [1.438, 10.314, 20.114], [0.221, 5.058, 21.98], [9.606, 6.146, 13.443], [2.724, 8.566, 11.348], [7.308, 5.72, 16.309], [1.955, 9.5, 16.012], [2.491, 9.077, 13.042], [5.526, 10.01, 16.512], [3.915, 10.385, 19.793], [3.548, 1.783, 12.828], [4.045, 3.324, 20.035], [0.969, 4.951, 14.616], [3.062, 6.863, 16.539], [4.475, 6.823, 17.578], [5.895, 6.887, 16.577], [9.525, 1.399, 17.902], [3.348, 0.941, 15.995], [2.8, 7.822, 14.206], [1.55, 1.2, 17.962], [8.198, 2.135, 15.934], [9.042, 8.496, 13.675], [9.289, 3.471, 19.325]]}, "structure_after_r2SCAN": {"cell_angstrom": [10.5, 10.5, 29.0], "elements": "O O O O O Si Si Si Si O Si Si O O O O O O O O Si Si O O Si Si O O O O Si O O Si Si O O Si O O Si Si Si Si O Si O O O O O O Si Si O O O Si O O O O O Si O O O O O Si O O Hf O Hf Hf Hf Hf O O O O O O O O O O O Hf O O O O O O O O O O O O O O Hf Hf Hf O O O O O Hf Hf Hf O O O O O Hf Hf Hf Hf Hf Hf O Hf O Hf Hf O O O O O Hf Hf O O Hf O O O O O Ge O Ge O O Ge O Sr O Ge O O Sr O O Sr Sr O", "tags": "01101001111001001110010101100011110000111111101110000111000000000011100122111121112121122122212112121221121221212121121212212222112211112122211211111111111111111111", "positions_angstrom": [[1.5, 6.109, 8.536], [8.627, 1.589, 11.928], [0.816, 8.666, 12.701], [9.453, 1.032, 5.209], [1.89, 6.244, 11.835], [4.208, 8.184, 6.214], [9.647, 2.476, 6.004], [8.441, 5.324, 13.537], [1.419, 7.812, 11.431], [5.012, 10.087, 11.062], [7.948, 4.892, 9.395], [3.072, 6.487, 8.403], [7.533, 4.379, 7.906], [9.102, 3.898, 12.95], [8.498, 3.562, 5.591], [2.8, 2.696, 7.528], [2.088, 1.636, 9.733], [0.149, 3.1, 10.889], [5.9, 7.632, 11.547], [9.347, 2.106, 7.567], [7.524, 4.675, 6.319], [9.179, 3.087, 11.556], [7.769, 8.031, 7.648], [2.603, 4.119, 10.574], [6.704, 9.218, 7.678], [0.055, 6.735, 8.889], [7.146, 5.604, 12.609], [3.265, 4.152, 5.444], [8.193, 6.123, 5.935], [9.105, 8.671, 5.408], [1.728, 2.776, 10.839], [4.608, 5.371, 11.859], [9.196, 0.505, 9.698], [3.181, 5.535, 11.093], [9.963, 10.041, 5.721], [0.976, 9.902, 5.201], [5.645, 8.907, 6.493], [2.952, 1.328, 8.393], [7.565, 9.623, 11.238], [2.03, 2.243, 12.328], [6.07, 6.029, 11.508], [6.131, 8.977, 10.738], [8.006, 0.618, 10.792], [2.27, 8.016, 15.588], [9.328, 5.775, 9.354], [2.338, 2.895, 5.972], [6.707, 1.292, 10.073], [3.617, 6.54, 9.898], [6.671, 5.667, 10.03], [3.351, 7.867, 7.568], [0.69, 3.065, 5.84], [9.98, 10.101, 7.343], [4.397, 5.188, 6.082], [5.126, 0.95, 10.201], [6.048, 8.906, 9.123], [0.876, 7.204, 15.885], [5.934, 4.643, 5.879], [2.359, 10.478, 5.816], [3.961, 5.355, 7.651], [3.424, 9.337, 5.394], [2.252, 0.192, 7.449], [2.692, 1.472, 5.222], [4.458, 0.77, 8.657], [8.807, 7.499, 6.541], [10.143, 7.243, 7.404], [4.354, 6.725, 5.468], [0.417, 7.749, 10.136], [8.219, 3.655, 10.39], [4.458, 2.044, 11.182], [9.003, 0.622, 8.124], [7.481, 0.161, 7.695], [3.487, 0.138, 13.373], [3.984, 5.399, 23.129], [5.134, 3.648, 23.554], [8.172, 8.86, 19.409], [10.816, 7.304, 18.08], [8.188, 5.548, 19.33], [6.684, 9.242, 15.765], [10.384, 3.657, 23.558], [8.009, 10.464, 15.092], [2.612, 3.753, 17.781], [1.439, 3.473, 19.942], [2.692, 3.655, 23.505], [7.83, 4.872, 14.998], [5.455, 5.399, 21.74], [6.876, 1.976, 17.951], [4.433, 5.659, 18.486], [5.454, 8.9, 21.737], [10.381, 10.656, 23.553], [2.842, 9.079, 19.504], [7.939, 10.655, 23.503], [7.981, 8.904, 21.546], [5.455, 1.902, 21.735], [8.901, 6.335, 17.428], [2.689, 10.652, 23.5], [9.289, 10.668, 19.775], [4.449, 2.005, 17.827], [2.733, 1.907, 21.545], [10.577, 3.574, 15.87], [2.732, 8.906, 21.541], [4.124, 2.697, 14.128], [5.131, 10.651, 23.55], [5.129, 7.149, 23.552], [6.897, 4.912, 17.528], [5.478, 3.682, 18.435], [1.32, 10.657, 22.027], [2.903, 2.032, 19.334], [7.982, 5.403, 21.548], [10.38, 7.153, 23.554], [6.934, 7.169, 19.775], [7.937, 7.158, 23.503], [6.783, 10.63, 19.904], [6.573, 3.651, 22.028], [8.279, 1.99, 19.411], [1.323, 3.658, 22.029], [9.62, 8.981, 17.798], [1.599, 9.054, 17.924], [7.984, 1.906, 21.547], [4.638, 8.56, 18.656], [7.941, 3.655, 23.505], [2.589, 5.124, 19.351], [3.982, 8.9, 23.126], [9.232, 8.904, 23.131], [5.553, 10.757, 18.269], [6.569, 7.151, 22.029], [9.235, 5.403, 23.132], [2.688, 7.156, 23.496], [3.987, 1.901, 23.129], [1.907, 7.176, 19.704], [0.508, 3.411, 17.755], [6.57, 10.652, 22.028], [0.204, 8.906, 21.741], [7.134, 9.438, 17.699], [0.881, 5.406, 18.193], [7.81, 7.575, 15.191], [6.852, 3.72, 19.903], [9.236, 1.906, 23.132], [0.203, 10.606, 18.352], [0.205, 1.91, 21.742], [2.733, 5.401, 21.543], [1.318, 7.155, 22.025], [9.518, 7.16, 19.677], [1.518, 10.668, 19.937], [0.203, 5.405, 21.739], [9.656, 6.324, 13.578], [2.81, 8.658, 11.44], [7.569, 6.149, 16.294], [1.756, 9.562, 15.027], [2.586, 9.139, 13.212], [5.027, 10.246, 16.279], [3.995, 10.775, 19.556], [3.694, 1.801, 12.776], [4.102, 3.612, 19.892], [1.082, 5.118, 14.374], [3.247, 7.35, 16.688], [4.696, 7.152, 17.652], [5.939, 7.127, 16.456], [9.567, 1.727, 17.759], [3.139, 1.215, 15.839], [3.006, 7.662, 14.138], [1.589, 1.51, 17.742], [8.336, 2.367, 15.725], [9.938, 8.72, 14.674], [9.299, 3.797, 19.125]]}, "run_times": ["melt and quench of 2 cells with the learned potential PET-MAD, 64 runs (164 atoms): 3,518 to 6,139 s each on 4 vCPUs (AMD EPYC).", "r²SCAN relaxation, 128 runs (164 atoms): 112 to 991 s each on 16 vCPUs (AMD EPYC, Intel Xeon).", "HSE06 single point, 4 runs (164 atoms): 433 to 729 s each on 16 vCPUs (AMD EPYC, Intel Xeon)."]}